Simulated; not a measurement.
{"formula": "FeIr5", "space_group": "Cmmm", "property": "plasma frequency and Fermi velocity", "method": {"name": "r²SCAN", "program": "The DFT code and BoltzTraP2 26.3.1", "known_error": "In our tests on 28 metals, its plasma frequencies missed the measured ones by 13% in the median and were mostly too high, most of all in the magnets Fe and FeSn, at 1.7 and 2.6 times the measured."}, "notes": ["BoltzTraP2 interpolated the bands from 3753 irreducible k-points. The sums over the Fermi surface are at 300 K, without spin–orbit coupling. The plasma frequency is Drude's, unscreened. All electrons are taken to have one mean free path λ, which isn't calculated. Correlations that make electrons heavier are left out.", "These are the figures of the magnetic order that is given, and can change much with that order.", "The remaining notes are on the crystal's structure and ground state.", "r²SCAN puts the magnetic metals Cr, Fe and Co too low in energy beside many of their compounds, so one that has been made can seem unstable, most of all where that element is among its competing phases.", "r²SCAN can give a metal moments that are too large, or that the real one lacks, and can choose the wrong order."], "structure": {"cell": {"a": 3.819, "b": 11.482, "c": 3.809}, "sites": [["Fe", "2a", 0, 0, 0], ["Ir", "2c", 0.5, 0, 0.5], ["Ir", "4i", 0, 0.3333, 0], ["Ir", "4j", 0, 0.1655, 0.5]], "relaxed_in": "r²SCAN", "starting_structure": "a calculated one from the Alexandria database"}, "values": {"plasma_frequency_eV": 4.49, "rms_fermi_velocity_1e5_m_per_s": 3.71, "resistivity_times_mean_free_path_1e-16_ohm_m2": 10.2, "lowest_plasma_frequency_eV": 3.98, "highest_plasma_frequency_eV": 4.94, "resistivity_times_mean_free_path_along_best_axis_1e-16_ohm_m2": 8.17, "resistivity_times_mean_free_path_along_worst_axis_1e-16_ohm_m2": 13.0}, "ground_state": {"method": "r²SCAN", "program": "dft", "energy_above_hull_meV_per_atom": 22, "magnetic_order": "antiferromagnetic"}, "notes_on_the_results": {"notes": ["The plasma frequency is 4.94 eV along a, 4.49 along c and 3.98 along b, with a root mean square of 4.49. On their own k-mesh, these sums have 0.78 states per eV and atom at the Fermi level.", "The resistivity times λ is 8.17 × 10⁻¹⁶ Ω m² along a, 10.5 along c and 13.0 along b, with a harmonic mean of 10.2."]}, "run_times": {"this_property": ["r²SCAN single point with band energies, 19 runs (12 atoms, 540 k-points, spin-polarised): from 24 s (bands at 88 k-points) to 49 s (bands at 469 k-points) on 16 vCPUs (AMD EPYC), summing to 13 min.", "BoltzTraP2, band interpolation and Boltzmann transport, 4 runs (12 atoms, 18 bands): from 4 s (88 irreducible k-points) to 14 s (1,367 irreducible k-points) on 4 vCPUs (AMD EPYC), summing to 30 s.", "BoltzTraP2, band interpolation and Boltzmann transport (12 atoms, 18 bands, 3,753 irreducible k-points): 79 s on 32 vCPUs (AMD EPYC).", "Together these used 4.1 vCPU-hours."]}}